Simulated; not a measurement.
{"formula": "Y2NiSn2", "space_group": "C2/m", "property": "magnetic moments under pressure", "method": {"name": "r²SCAN, from cells of slightly less and more volume with the shape and atoms relaxed, at 0 K", "program": "dft", "known_error": "In our tests of r²SCAN on three strongly magnetic metals, the net moment's fall with pressure was within 12% of the measured one in two of them, but three times too small in YFe₂, and in 29 crystals whose d ln m/d ln V was 1 or more, another meta-GGA found no magnetic order in half, and typically differed by a factor of two in the rest."}, "notes": ["The values leave out spin–orbit coupling."], "caution": "The crystal's structure or ground state is in some doubt; see the notes after the results.", "values": {"log_moment_slope_with_log_volume": 0.04, "hydrostatic_bulk_modulus_GPa": 83.5}, "structure": {"cell": {"a": 10.884, "b": 4.447, "c": 10.801, "beta": 117.31}, "sites": [["Y", "4i", 0.0021, 0, 0.3324], ["Y", "4i", 0.1855, 0, 0.1116], ["Ni", "4i", 0.2782, 0, 0.6588], ["Sn", "4i", 0.3396, 0, 0.4397], ["Sn", "4i", 0.4804, 0, 0.1258]], "relaxed_in": "r²SCAN", "starting_structure": "a calculated one from the Alexandria database"}, "ground_state": {"method": "r²SCAN", "program": "dft", "energy_above_hull_meV_per_atom": 19, "magnetic_order": "ferromagnetic", "kind_of_order_is_decided_in_this_method": false}, "notes_on_the_results": {"notes": ["With 2% less and more volume (steps of 0.02 in ln V), and the shape and atoms relaxed, in the same magnetic order, the pressure changes by +1.74 and −1.60 GPa, which is a bulk modulus of 83.5 GPa. Each 1% of volume changes a by 0.36%, b by 0.29% and c by 0.38%, and the angles too.", "The integral of the spin density's size, which is 0.13 μB per atom, changes by −0.23% when squeezed and by −0.06% when stretched, so d ln m/d ln V is 0.04. The net moment changes by −0.001 and 0.000 μB per formula unit.", "The remaining notes are on the crystal's structure and ground state.", "The magnetic order is undecided, since the lowest states are too close to rank with confidence. DFT often gives a metal weak moments that the real one lacks, so this one's may not be real."]}, "run_times": {"this_property": ["r²SCAN relaxation in a fixed cell, 9 runs (10 atoms, 450 k-points, spin-polarised): from 50 s (3 steps) to 3.0 min (5 steps) on 16 vCPUs, summing to 19 min."]}}